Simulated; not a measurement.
{"formula": "KNbS2", "space_group": "P6_3/mmc", "property": "point defect", "of": {"defect": "As on S's site"}, "method": {"name": "r²SCAN supercell at one k-point, searched from several starting structures in PBEsol, corrected for its size, and set against HSE06's band edges", "program": "VASP 6.6.1, with our DFT code for the band edges and the permittivity, and pydefect 0.10.1 for the correction", "known_error": "Twenty-four acceptors' levels were 0.26 eV from measured ones on average, and mostly too deep; formation energies were 0.5 eV off for Schottky and Frenkel pairs, nearly all in halides, and a like calculation of neutral oxygen vacancies was 0.8 eV off."}, "notes": ["Charges from +1 to −1 were calculated, in a supercell of 72 atoms whose images lie 10.4 Å apart. There, at one mean-value k-point, away from Γ, VASP relaxed eight defect structures with PBEsol, and then, with r²SCAN, the best at each charge that the defect held. A relaxation stops, often at its first step in the second functional, once it is predicted to gain under 4 meV more in the first or 8 meV in the second, and that gain is counted. One that runs out of steps may have up to 50 meV left. The size correction (after Kumagai and Oba) uses a static permittivity of 7.4 to 13.8 by axis.", "Only the nearest neighbours are listed, so longer bonds may be left out."], "caution": "Some of these results are doubtful; see the notes after them.", "values": {"host_band_gap_eV": 1.29, "stable_charges": [0, -1], "transition_levels": [{"charges": "0/-1", "above_valence_band_eV": 0.06, "below_conduction_band_eV": 1.23, "kind": "shallow acceptor"}], "formation_energy_with_fermi_level_at_valence_band_top_eV": {"0": 1.27, "-1": 1.33}, "formation_energy_with_fermi_level_in_mid_gap_eV": 0.69, "growth_for_these_energies": {"favours_the_defect": "most", "chemical_potentials_from_elements_at_0_K_eV": {"As": -1.4, "S": -2.26}, "in_equilibrium_with": ["solid K₃NbS₄ from the Materials Project", "solid Nb₂As (structure by analogy)", "solid K₂Nb₃S₆ from the Materials Project"]}}, "structure": {"cell": {"a": 3.463, "c": 15.542}, "sites": [["K", "2a", 0, 0, 0], ["Nb", "2b", 0, 0, 0.25], ["S", "4f", "1/3", "2/3", 0.1512]], "relaxed_in": "r²SCAN", "starting_structure": "a calculated one from the Materials Project"}, "ground_state": {"method": "r²SCAN", "program": "our DFT code", "energy_above_hull_meV_per_atom": 0, "magnetic_order": "none"}, "notes_on_the_results": {"notes": ["Aligned by the mean electrostatic potential, HSE06's valence-band top lies 0.22 eV below r²SCAN's, and its conduction-band bottom 0.08 eV above r²SCAN's, whose gap is 0.99 eV with the supercell's settings. Unless it is said below, a deep level stays put while those edges move, so its depth changes by that edge's shift.", "The level (0/−1) is shallow: no deeper state of its hole was found by a search that began in PBEsol, and a hydrogen-like model with a calculated band mass of 0.53 free-electron masses binds it by roughly 0.058 eV.", "At a charge of −1, it has 3 Nb at 2.61 Å, 3 K at 3.06 Å and 1 S at 3.17 Å, where S had 3 Nb at 2.52 Å, 1 S at 3.07 Å and 3 K at 3.09 Å.", "With the Fermi level at the valence-band top, the formation energy is 1.86 eV at a charge of +1. By these runs that charge is never stable, and in a larger cell the defect may not keep it.", "Another form of this crystal is 5 meV per atom lower, so this one may be unstable to a distortion that this supercell can't hold.", "The remaining notes are on the crystal's structure and ground state.", "At its size, the gap in r²SCAN is typically 20 to 40% too narrow, by our tests, and can be under half the real one."]}, "run_times": {"this_property": ["Our DFT code, r²SCAN single point (8 atoms, 98 k-points): 5 s on 4 vCPUs (Intel Xeon).", "Our DFT code, HSE06 single point with band energies (8 atoms, 128 k-points, bands at 5 k-points): 59 s on 16 vCPUs (Intel Xeon).", "Our DFT code, r²SCAN single point with band energies (8 atoms, 162 k-points, bands at 4 k-points): 7 s on 4 vCPUs (Intel Xeon).", "Our DFT code, r²SCAN DFPT Γ-point phonons, permittivity and Born charges with their ground state (8 atoms, 162 k-points, further k-points of its own for the field's response): 16 s on 16 vCPUs (AMD EPYC).", "pydefect, finite-size charge corrections, 8 runs: 2 to 3 s each on 4 vCPUs (AMD EPYC), summing to 17 s.", "Its runs, timed or not, include those on the perfect crystal, and any on an element, but not those behind its hull of competing phases."]}}